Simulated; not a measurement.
{"formula": "CsTl2SrCl5", "space_group": "Immm", "property": "spin–orbit splittings at the band edges", "method": {"name": "r²SCAN with spin–orbit coupling", "program": "dft", "known_error": "In our tests on 11 semiconductors with no atom heavier than tellurium, r²SCAN's split-off energies were typically 5% under the measured ones (in Carrier and Wei, arXiv:cond-mat/0403409), while its gaps are usually too narrow, and its spin splittings have had only one test against measurement (Sakano et al., arXiv:1205.3005)."}, "notes": ["The bands, and so the gap, were made self-consistent with spin–orbit coupling, with no atom moved.", "The crystal has an inversion, which with time reversal keeps every level twofold, so no band's spins are split.", "The ground state's gap with the coupling is from another run, whose band edges were sought in another way.", "Coordinates of k are in the reciprocal axes of the conventional cell.", "The remaining notes are on the crystal's structure and ground state.", "Without spin–orbit coupling, the gap in r²SCAN+rVV10 of a halide of Tl or Pb is typically about 10% too narrow.", "With spin–orbit coupling a gap in r²SCAN+rVV10 is usually too narrow, so it needn't be nearer the real one than the gap without."], "structure": {"cell": {"a": 5.452, "b": 7.606, "c": 15.412}, "sites": [["Cs", "2a", 0, 0, 0], ["Tl", "4j", 0.5, 0, 0.2887], ["Sr", "2c", 0.5, 0.5, 0], ["Cl", "2d", 0.5, 0, 0.5], ["Cl", "8l", 0, 0.2549, 0.365]], "relaxed_in": "r²SCAN+rVV10", "starting_structure": "a calculated one from the Alexandria database"}, "values": {"r²SCAN_gap_without_the_coupling_eV": 4.58, "r²SCAN_gap_with_the_coupling_eV": 4.14, "valence_top_at": "zone-boundary point k = (0, 0, 1)", "conduction_bottom_at": "zone-boundary point k = (0, 0, 1)", "valence_spin_splitting_meV": 0, "valence_spin_splitting_coefficient_α_eV_Å": 0, "conduction_spin_splitting_meV": 0, "conduction_spin_splitting_coefficient_α_eV_Å": 0}, "ground_state": {"method": "r²SCAN+rVV10", "program": "dft", "energy_above_hull_meV_per_atom": 86, "magnetic_order": "none"}, "notes_on_the_results": {"notes": ["Without the coupling, neither edge is a threefold level that lies clear of the other bands, so no split-off energy is given."]}, "run_times": {"this_property": ["r²SCAN single point, 2 runs (9 atoms): 9 s (36 k-points) and 16 s (135 k-points) on 4 vCPUs (Intel Xeon).", "r²SCAN single point with band energies, 2 runs (9 atoms, 36 k-points): 12 s (bands at 11 k-points) and 23 s (bands at 49 k-points) on 4 vCPUs (Intel Xeon).", "r²SCAN+SOC single point with band energies (9 atoms, 36 k-points, with a search for the band edges over many further k-points): 16 s on 16 vCPUs (Intel Xeon).", "Together these used 8.3 vCPU-minutes."]}}